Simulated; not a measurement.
{"molecule": "GeCl(NH2)3", "what": "The cross section and rate for the ionisation of triaminochlorogermane by electrons, with its polarisability, in the gas", "formula": "H6ClGeN3", "ligands": {"NH2": "amido"}, "about": "Each species is calculated as one molecule in vacuum, in its lowest form found. Molecules are chosen to fill series, and some have never been made.", "series": ["The ions of MCl(NH2)3, in the gas", "The ions of Ge(NH2)3X, in the gas", "The ions of GeClX3, in the gas", "The ions of GeCl₄₋ₙ(NH2)ₙ, in the gas", "The ions of GeCl(NH2)ₙ, in the gas"], "method": {"structure": "The lowest form found of the neutral, a singlet, from starts that the learned potential OrbMol-v2 proposed. It was relaxed in ωB97X-D3(BJ), in PySCF.", "cross_section": "The binary-encounter-Bethe (BEB) model of Kim and Rudd (Phys. Rev. A 50, 3954), a formula with no fitted constant, on the binding and kinetic energies of Hartree–Fock orbitals from PySCF 2.15.1. Those are in def2-TZVP. The level with the largest share (98%) of the orbital that ωB97X-D3(BJ)'s ion lacks is moved to ωB97M-V's vertical ionisation energy, as is any that lies above that, and the others keep Hartree–Fock's energies, which are often too deep. The rates depend strongly on those levels, so they're rougher than the peak. It's the total over all the ions that a collision gives, but leaves out excitation followed by autoionisation. Orbitals of like energies are listed together. Atoms beyond Ne have that basis uncontracted, and SBKJC core potentials, after Huo and Kim (Chem. Phys. Lett. 319, 576). Ionisation from those cores is left out.", "on_G₀W₀'s_levels": "The same sum, on ωB97X-D3(BJ)'s orbitals in that basis, with their binding energies from PySCF's G₀W₀ (density-fitted, by analytic continuation), and with no level moved. Each estimates a band of the photoelectron spectrum, without spin–orbit coupling, though beyond about 20 eV a real band often breaks up into satellites. Levels that DFT puts deeper than 40 eV only keep DFT's energies, and are marked so. A level's make-up is Löwdin's, in the free atoms' orbitals.", "dipole_and_polarisability": "ωB97M-V without its VV10 term, in PySCF, with all electrons in x2c-TZVPPall and diffuse functions. The polarisability is the electronic part alone, from the dipole in small static fields."}, "checks_against_measurements": ["On 13 measured peak cross sections of main-group molecules (etchants, CO2 and halides of Si, Ga, Ge and Sn), BEB on Hartree–Fock's levels is off by a mean of 1.54 Å² (20.6%), and it misses the limits that were set beforehand (20% in values, 50% in their differences, and 85% of those with the right sign). Its mean signed error is -9.8%, and its largest is 3.71 Å². Its differences between related molecules are 38% off, and 10 of the 11 that are clearly not zero have the right sign. On those 13, BEB on G₀W₀'s levels is off by 22.7%, and misses the limits too. On 7 more (alcohols, oxides of nitrogen and C2H2), which are too few to judge, the two are off by 12.5% and 20.6%, or 16.1% and 19.5% with a rough value for SiMe4.", "The rates, and the cross sections away from the peak, aren't checked.", "On 240 measured photoelectron bands up to 20 eV, of 50 small closed-shell molecules with no metal (matched in order), G₀W₀ is off by a mean of 0.24 eV (1.6%) and at most 1.0 eV, which passes the limit of 3% that was set beforehand. On 58 measured first bands of closed shells, many with heavy atoms, G₀W₀ is off by a mean of 0.15 eV (1.3%) and at most 0.5 eV, which passes the limit of 3% that was set beforehand. Radicals' aren't checked.", "On 16 measured polarisabilities (of hydrides, halides, three metallocenes and OsO4), ωB97M-V is off by a mean of 0.31 Å³ (3.6%), which passes the limit of 6% that was set beforehand, as do its trends. It had no case like this one, so this counts as unchecked."], "vertical_ionisation_energy_eV": {"ωB97M-V": 10.04, "PBE0-D3(BJ)": 9.57, "r²SCAN-D4": 9.24, "B2GP-PLYP-D3(BJ)": 9.83, "CCSD(T)": 10.08}, "Hartree–Fock_orbitals_[binding_eV,kinetic_eV,electrons]": [[11.2, 39.6, 2, "moved to the ionisation energy"], [11.4, 38.0, 4], [12.6, 26.9, 4], [14.4, 27.2, 2], [15.0, 37.1, 4], [17.9, 34.3, 6], [19.6, 26.6, 2], [29.0, 16.4, 2], [30.6, 49.5, 4], [31.7, 42.5, 2], [423.1, 601.9, 6]], "BEB_cross_section_Å²": {"12 eV": 0.339, "15 eV": 1.64, "20 eV": 4.48, "30 eV": 8.76, "50 eV": 12.5, "70 eV": 13.3, "100 eV": 13.0, "200 eV": 10.4, "500 eV": 6.09, "1000 eV": 3.69}, "its_peak": {"eV": 76, "Å²": 13.3}, "BEB_rate_coefficient_for_Maxwellian_electrons_m³_per_s": {"kT = 2 eV": {"value": 2.5e-16, "with_the_methods'_highest_and_lowest_ionisation_energies": [2.5e-16, 3.2e-16]}, "kT = 3 eV": {"value": 2.3e-15, "with_the_methods'_highest_and_lowest_ionisation_energies": [2.2e-15, 2.6e-15]}, "kT = 5 eV": {"value": 1.6e-14, "with_the_methods'_highest_and_lowest_ionisation_energies": [1.6e-14, 1.7e-14]}, "kT = 10 eV": {"value": 8.7e-14, "with_the_methods'_highest_and_lowest_ionisation_energies": [8.7e-14, 9.1e-14]}}, "on_G₀W₀'s_levels": {"G₀W₀_levels_[binding_eV,kinetic_eV,electrons,make-up]": [[10.3, 40.4, 6, "79% N 2p"], [11.8, 26.3, 4, "77% Cl 3p"], [13.5, 27.4, 2, "54% Cl 3p, 22% N 2p"], [14.1, 38.0, 4, "69% N 2p"], [16.9, 34.8, 6, "64% N 2p, 30% H 1s"], [18.2, 26.7, 2, "52% N 2p, 25% Ge 4s"], [24.5, 17.5, 2, "80% Cl 3s"], [26.7, 50.4, 4, "62% N 2s, 27% H 1s"], [27.5, 41.3, 2, "53% N 2s, 23% H 1s"], [391.8, 601.4, 6, "100% N 1s", "DFT's"]], "BEB_cross_section_Å²": {"12 eV": 0.578, "15 eV": 2.32, "20 eV": 5.59, "30 eV": 10.3, "50 eV": 14.2, "70 eV": 14.9, "100 eV": 14.5, "200 eV": 11.4, "500 eV": 6.65, "1000 eV": 4.01}, "its_peak": {"eV": 72, "Å²": 14.9}, "BEB_rate_coefficient_for_Maxwellian_electrons_m³_per_s": {"kT = 2 eV": 3.5e-16, "kT = 3 eV": 3e-15, "kT = 5 eV": 2e-14, "kT = 10 eV": 1e-13}, "agreement": "Its first level, at 10.21 eV, is 2% above ωB97M-V's vertical ionisation energy. Its peak is 12% above that on Hartree–Fock's levels, and its rate at kT = 3 eV is 34% above theirs."}, "in_ωB97M-V": {"dipole_moment_D": 0.45, "mean_polarisability_Å³": 10.6}, "atoms_in_ωB97X-D3(BJ)_Å": "Ge 0.000 0.000 0.000; Cl -0.071 2.011 -0.836; N 1.398 -0.899 -0.729; H 2.136 -0.327 -1.114; H 1.119 -1.602 -1.399; N 0.210 0.108 1.800; H -0.062 0.983 2.222; H 1.133 -0.157 2.114; N -1.552 -0.858 -0.387; H -2.163 -0.965 0.411; H -2.071 -0.493 -1.173", "run_times": ["ωB97X-D3(BJ) relaxations of a neutral species, with its vibrations, and its single points in four functionals and with spin–orbit coupling, and its ions at that structure, its Hartree–Fock orbitals and its dipole in small fields, in PySCF (11 atoms): 873 s on 4 vCPUs (AMD EPYC).", "ωB97X-D3(BJ) single points of a neutral and its cation, with the neutral's Hartree–Fock orbitals and G0W0 levels, in PySCF (11 atoms): 110 s on 4 vCPUs (Intel Xeon)."]}